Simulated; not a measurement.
{"step": "Rh(CH2CHCH2)(CO)2* → Rh(CH2CCH2)(CO)2* + H*", "covered_by": "N(CH3)2*, 6 in the cell, or 3.8 a nm²", "face": "MnP-type RhSi(011)", "about": "Part of a network of reactions for the thermal atomic layer deposition of RhSi on itself. The slab was cut from the crystal at rev-vdW-DF2's lattice (a = 5.570, b = 3.107, c = 6.393 Å), and is 7.0 Å thick, with its lowest 50% of atoms held and Si outermost. In rev-vdW-DF2 it had the lowest surface energy of 38 endings of 9 low-index faces that aren't polar, each in its smallest cell, at chemical potentials midway between those of the film's equilibria with its two neighbouring solids. In rev-vdW-DF2's tests of this slab with Cl, CO and an adatom, a finer k-mesh than the energies' moved an energy of adsorption by up to 0.02 eV (1.2%), and more held layers by 0.05 eV (3.8%), where the percentages are of those energies' mean size. The film is taken to be this form of the crystal, though it may grow in another, or be amorphous.", "method": "Plane-wave PAW DFT in our DFT code. rev-vdW-DF2 made the structures and vibrations, from starts that learned potentials proposed, and r²SCAN+rVV10, optB88-vdW and RPBE are single points on those structures. optB88-vdW is close kin to rev-vdW-DF2, so their agreement shows little. RPBE has no dispersion, so it binds large fragments too weakly, to the slab and to each other. A star marks what is adsorbed. Energies are electronic, with no zero-point energy unless they say so. PET-MAD ran with D3 dispersion. The slab is Rh48Si48, with its lowest 48 atoms held, in a cell of 1.58 nm² by 25 Å, with a dipole correction. Its k-mesh is 2×2 shifted for structures and 2×2 shifted for energies, which are extrapolated from a Gaussian smearing of 0.2 eV. Each energy had a search for lower electronic states. rev-vdW-DF2's also tested for a magnet, and the other methods have spin only where it found one. In a bond or a structure the slab's atoms are marked (s) and the layer's (l), and z is from the slab's highest atom under the layer alone. Atoms count as bonded within 1.22 times the sum of their covalent radii plus 0.1 Å, and hollows of different stacking aren't told apart. Wavenumbers are with the slab held still, so by the reduced mass the stretch of a bond to one of its atoms is too low, by up to about half where that atom is much the lighter. The layer is held still too, so the stretch of a heavy atom's bond to one of its light atoms can be several times too low. The layer's copies are spectators, and whatever the equation names is added to them. Every structure has that same count, which stay whole on the slab but are arranged anew, and its energy is taken against the layer alone, as its own search arranged it, which needn't be the lowest way. What is added can squeeze the spectators into the rest of a small cell, which can cost more than on a wide face at this coverage. Only a metal atom that is added, bare or in a complex, may bond to spectators, and not if one of its ligands is their like. Any other bond to one counts as another species, and so as another step. Whether such a layer would form, or last at a process's temperature, isn't tested here. Each reactant and product is at its lowest found, in a cell of its own with the whole layer. But Rh(CH2CHCH2)(CO)2* was sought by landing the free molecule, so a lower form may lie behind a barrier. A path may pass through such a form, and the values still count from the given one.", "the_layer_alone_in_rev-vdW-DF2": {"copies_by_their_bonds": {"N to 1 Si": 6}}, "search": "The learned potential PET-MAD began 18 scans and 40 guesses with the bonds half made, tried tops in 64 further arrangements of the spectators, and refined the lowest. DFT tried 2 of its lowest paths, and a lower one may exist. Moves between sites, of the spectators too, are taken to be faster than the step.", "known_errors": ["Against 15 barriers of small molecules on Ru, Rh, Ir and NiAl, derived from measurements (three are those of functionals that match molecular beams, one of them RPBE), the mean absolute error was 0.41 eV (46% of the mean size) in rev-vdW-DF2, 0.50 (55%) in r²SCAN+rVV10, 0.35 (39%) in optB88-vdW and 0.16 (18%) in RPBE. On average rev-vdW-DF2 put the 7 from the gas 0.56 eV (77%) too low, the 5 splittings on the surface 0.29 eV (31%) too low and the 3 recombinations 0.28 eV (22%) too high. In rev-vdW-DF2, 29 differences between them of over 0.2 eV (0.87 on average) were 58% off, and 86% had the right sign. So rev-vdW-DF2 missed our pass mark (0.2 eV and 25%, with differences under 50% off and 85% right in sign). RPBE met it. Trends between faces are barely tested. No measured case had a halogen, a precursor or a large ligand, or was on Mo or a silicide.", "In all 26 whole reactions that were checked against tabulated enthalpies (of metal halides, carbonyls and RuO₄), all four methods put the way from the gaseous precursor to the film too far uphill, by a mean 1.6 to 1.9 eV a molecule (47% to 57% of the mean size). Their spread doesn't show this error, and how it's shared among the steps is unknown.", "That check is of clean faces. Among spectators only two values were checked, water's binding among O on Ru and CO's barrier to burning among O on Rh (with 0.44 of a layer, against the measured 0.5), and the mean absolute error was 0.18 eV (20% of the mean size) in rev-vdW-DF2, 0.33 (37%) in r²SCAN+rVV10, 0.18 (21%) in optB88-vdW and 0.27 (30%) in RPBE. These are too few for a pass.", "A lower arrangement may exist. A fragment that is no step's reactant has seldom had such a start.", "Of 161 random states and tops on covered faces, a search twice as long from another seed found one lower by over 0.1 eV for 29 (18%), by 1.12 eV at most, and only a higher one for 25. It found one for 1 of the 2 that had none.", "In 14 random cases with no spin in the narrower cells, VASP's r²SCAN+rVV10 gave the saddles' heights over their two ends within 0.008 eV of this program's on average (1.0% of their mean size), and 0.04 eV at worst."], "outcome": "The top is a saddle that was converged on DFT's forces, with a negative curvature along its mode. DFT relaxations from its two sides gave the structures before and after it. Those could stop at 0.05 eV/Å, so either may be a shelf and no true minimum.", "top_above_the_reactants_eV": {"covered": {"rev-vdW-DF2": 1.74, "r²SCAN+rVV10": 1.91, "optB88-vdW": 1.72, "RPBE": 1.58, "range": "0.33 eV, 19% of their mean size (0.19 eV without RPBE)"}, "clean": {"rev-vdW-DF2": 1.81, "r²SCAN+rVV10": 1.97, "optB88-vdW": 1.81, "RPBE": 1.72}}, "top_above_the_free_molecule_eV": {"covered": {"rev-vdW-DF2": -0.4, "r²SCAN+rVV10": -0.7, "optB88-vdW": -0.42, "RPBE": 2.55, "range": "3.25 eV, 319% of their mean size (0.30 eV without RPBE)", "signs": "differ, but only by RPBE's"}, "clean": {"rev-vdW-DF2": -1.02, "r²SCAN+rVV10": -1.18, "optB88-vdW": -0.92, "RPBE": 0.68}}, "rise_of_the_top_from_the_clean_face_eV": {"rev-vdW-DF2": 0.61, "r²SCAN+rVV10": 0.49, "optB88-vdW": 0.5, "RPBE": 1.87, "range": "1.38 eV, 159% of their mean size (0.12 eV without RPBE)", "signs": "agree"}, "entrance": "PET-MAD pressed the molecule through the layer onto the slab and lifted it off in several ways, and DFT relaxed only the highest point of the lowest one or two, with the height of its centre held and springs that keep its bonds from stretching far, which can raise it. A point whose layer then moved by over 0.8 Å is passed over, so the easiest way in may be lower. It lay 5.2 Å from the slab, and at -0.18 eV against the free molecule in rev-vdW-DF2. So no clear barrier over the gas was seen, but the potential may hide one further in. The layer moved by up to 0.7 Å in that relaxation, so a point further in may lie higher.", "rates": {"about": "By transition-state theory, at kT/h over the highest in free energy of the top and the two sides, with no tunnelling, diffusion or count of equivalent paths. Where two fragments meet, a constant is per site, and is to be multiplied by both coverages. The adsorbate's atoms vibrate harmonically on a rigid slab, with imaginary modes and those under 50 cm⁻¹ raised to that, which understates the entropy of what is loosely bound. They leave out the layer's own vibrations and the entropy of its arrangements. The products apart have no energy here, so no rise to them is counted.", "°C": [200, 300, 400], "forward": {"rev-vdW-DF2_zero_point_change_to_the_top_eV": -0.19, "rev-vdW-DF2_prefactor_over_the_top_at_300_°C_per_s": "2.0e+13", "log10_rate_constant_per_s": {"rev-vdW-DF2": [-3.3, -0.3, 1.8], "r²SCAN+rVV10": [-5.2, -1.9, 0.5], "optB88-vdW": [-3.2, -0.2, 1.9], "RPBE": [-1.6, 1.1, 3.0], "range": [3.6, 3.0, 2.5], "range_without_RPBE": [2.0, 1.7, 1.4]}}, "from_the_gas": {"about": "Of an ideal gas that is trapped at every collision, and then either leaves or takes this step, on 15 sites a nm². It assumes a free way to where the path begins, which may be a ready hole in the layer, so the real chance may be orders of magnitude lower.", "collisions_per_site_and_s_at_10_Pa": [5700.0, 5200.0, 4800.0], "log10_chance_per_collision_if_the_way_in_is_free": {"rev-vdW-DF2": [-2.0, -2.8, -3.4], "r²SCAN+rVV10": [0.0, -0.5, -1.2], "optB88-vdW": [-1.8, -2.7, -3.2], "RPBE": [-33.5, -28.8, -25.5], "range": [33.5, 28.3, 24.3], "range_without_RPBE": [2.0, 2.3, 2.2]}}}, "in_rev-vdW-DF2": {"apart": {"Rh(CH2CHCH2)(CO)2*": "Rh to 4 Rh and 2 Si; C to 1 Si; C to 1 Rh (×2)"}, "along_the_path": {"before": {"eV_against_the_top_on_the_structures_mesh": -1.51, "parting_C5–H6_Å": 1.09, "bonded": "Rh to 4 Rh and 2 Si; C to 1 Si; C to 1 Rh (×2)"}, "top": {"eV_against_the_top_on_the_structures_mesh": 0.0, "parting_C5–H6_Å": 1.74, "bonded": "Rh to 4 Rh and 2 Si; C to 1 Si; C to 1 Rh (×2)"}, "after": {"eV_against_the_top_on_the_structures_mesh": -0.46, "parting_C5–H6_Å": 2.57, "bonded": "Rh to 4 Rh and 2 Si; C to 1 Si; H to 1 Rh; C to 1 Rh (×2)"}}, "at_the_top": {"bonds_to_the_slab_Å": {"Rh1–Si(s)": [2.43, 2.44], "Rh1–Rh(s)": [2.71, 2.77, 2.8, 2.9], "C2–Si(s)": [1.92], "C10–Rh(s)": [2.08], "C12–Rh(s)": [2.08]}, "own_bonds_Å": {"Rh1–C5": 2.15, "C2–C5": 1.5, "Rh1–H6": 1.6, "C5–C7": 1.33, "Rh1–C10": 2.03, "C10–O11": 1.18, "Rh1–C12": 2.04, "C12–O13": 1.18}, "bader_charge_e": -1.37, "bader_charges_e": {"Rh1": -0.01, "C2": -0.61, "C5": -0.17, "C7": -0.04, "C10": 0.83, "O11": -1.11, "C12": 0.79, "O13": -1.12}, "work_function_eV": {"the_layer_alone": 3.89, "with_it": 4.19}, "wavenumbers_cm-1": "744i 88 117 135 146 150 159 174 217 227 234 298 359 374 400 415 416 428 450 490 562 600 673 827 847 907 1027 1056 1083 1344 1380 1600 1775 1820 1982 2937 2992 3023 3101", "to_the_nearest_spectators_Å": ["H4–H(l) 1.86", "H6–H(l) 2.13", "H3–H(l) 2.26"], "structure_Å": "Rh1 0.00 0.00 0.70; C2 2.18 -1.44 2.12; H3 3.10 -0.90 2.38; H4 2.23 -2.45 2.55; C5 0.95 -0.68 2.51; H6 1.26 0.64 1.43; C7 0.46 -0.50 3.73; H8 0.95 -0.97 4.60; H9 -0.44 0.09 3.93; C10 -0.58 1.81 1.42; O11 -0.67 2.26 2.50; C12 -1.76 -0.93 1.15; O13 -2.28 -1.48 2.06; Si(s) -0.11 0.10 -1.74; Rh(s) -2.39 -0.31 -0.73; Rh(s) 1.97 1.18 -1.07; Rh(s) -0.79 2.25 -0.60; Rh(s) -0.35 -2.26 -0.86; Si(s) 1.93 -1.40 0.21; H(l) 2.03 -4.22 3.08; H(l) 2.56 2.16 2.17; H(l) 4.99 -2.10 2.06"}}, "notes": ["In RPBE the reactant lies above the free molecule at this structure, so barriers and rates from that state mean little there."], "run_times": ["a search for a fragment's layers with the learned potential PET-MAD (186 atoms): 5,794 s on 16 vCPUs (AMD EPYC).", "anneals by molecular dynamics, and relaxations with a learned potential, and not DFT (150 atoms): 97 s on one shared H100.", "relaxations with a learned potential, and not DFT (150 atoms): 2 s on one shared H100.", "rev-vdW-DF2 relaxation of a slab in our DFT code, 5 runs (150 atoms): 252 to 793 s each on 16 vCPUs (AMD EPYC, Intel Xeon).", "rev-vdW-DF2 single point on a slab in our DFT code, with a search for lower electronic states, 3 runs (150 to 163 atoms): 92 to 605 s each on 16 vCPUs (AMD EPYC, Intel Xeon).", "a search for a fragment's poses with the learned potential PET-MAD (109 atoms): 1,769 s on 16 vCPUs (AMD EPYC).", "a search for a step's saddles with the learned potential PET-MAD, 2 runs (109 to 163 atoms): 1,279 to 3,413 s each on 16 vCPUs (AMD EPYC, Intel Xeon).", "a search for a fragment's poses among spectators with the learned potential PET-MAD (163 atoms): 3,617 s on 16 vCPUs (Intel Xeon).", "rev-vdW-DF2 search for a saddle and its ends in our DFT code, with the learned potential PET-MAD choosing the steps (163 atoms): 3,108 s on 16 vCPUs (Intel Xeon).", "r²SCAN+rVV10 single point on a slab in our DFT code, with a search for lower electronic states, 2 runs (150 to 163 atoms): 163 to 367 s each on 16 vCPUs (AMD EPYC, Intel Xeon).", "optB88-vdW single point on a slab in our DFT code, with a search for lower electronic states, 2 runs (150 to 163 atoms): 40 to 62 s each on 16 vCPUs (AMD EPYC, Intel Xeon).", "RPBE single point on a slab in our DFT code, with a search for lower electronic states, 2 runs (150 to 163 atoms): 39 to 68 s each on 16 vCPUs (AMD EPYC, Intel Xeon).", "rev-vdW-DF2 force constants of an adsorbate by finite differences in our DFT code, 3 runs (163 atoms): 810 to 2,450 s each on 16 vCPUs (Intel Xeon)."]}